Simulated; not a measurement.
{"material": "amorphous Ta₀.₆Mg₀.₄O₁.₉ on 4H-SiC", "family": "amorphous insulators on GaN and silicon carbide", "design": {"channel": "4H-SiC", "host": "Ta", "guest": "Mg", "share": 0.4, "nitrogen": 0}, "what": "one periodic stack of amorphous Ta₀.₆Mg₀.₄O₁.₉ and 4H-SiC(0001), with two interfaces", "formula": "Mg13Ta20C120H24O75Si120", "method": "Quenched from the melt with the learned potential PET-MAD, and partly relaxed in r²SCAN with the channel's inner planes held. The barriers use this stack's line-up, HSE06 edges for the channel, and dielectric-dependent PBE0 edges for the vibrating glass. The channel is two mirrored halves, whose backs are capped with hydrogen and face each other across a gap.", "check_against_measurements": {"summary": "Barriers for holes were compared with 18 photoemission values from three groups, mostly of simple oxides on GaN. A change of insulator within one group's values was 0.63 eV off, against 1.03 eV for predicting no change, but among the metal oxides alone it was hardly better than predicting no change. Barriers for electrons failed the same check (1.6 eV off, no better than no change), and oxynitrides, the interface's own dipole and the other properties are unchecked.", "properties": {"barrier for holes": {"bar": "missed, with an error in a change of 0.63 eV, where 0.5 was allowed and predicting no change gives 1.03", "least_change_taken_as_resolved": "0.65 eV"}}, "failed": {"barrier for electrons": "an error in a change of 1.63 eV, against a bar of 0.50 and 1.60 for predicting no change"}}, "known_limit": "Against 12 measured cases on GaN and SiC, ten of this method's conduction edges were within about 0.8 eV, as often high as low. MgO's was about 3 eV too low, and that of an oxide of Al and Ti 1.5 eV too high. So a change in the barrier for electrons between insulators was no better than predicting none.", "caveats": ["By our own rule, a cell is partly crystallised if its cations' strongest Bragg peak is over half a perfect crystal's. Glassy ones have 0.15 to 0.4 of it, and some lie between.", "The hybrid's gaps of these glasses can miss those of real films by about 2 eV either way. Silica's is 9.9 eV against a measured 8.9 (Afanas'ev and Stesmans, 2000), and MgO's barriers on GaN are 2.3 eV for holes and 0.1 for electrons, against a measured 1.2 and 2.8 (Supardan and colleagues, 2019)."], "quench_ps": 13.8, "partly_crystallised": false, "strongest_bragg_peak_of_the_cations": 0.452, "barriers_ev": {"electrons": 0.424, "holes": 2.714}, "r2scan_gap_at_one_k_point_ev": 2.309, "largest_force_left_ev_angstrom": 0.045, "structure_from_learned_potential": {"lattice_angstrom": [[9.228, 5.328, 0.0], [-9.228, 5.328, 0.0], [0.0, 0.0, 42.971]], "sites_fractional": [["Si", 0.9992, 0.5053, 0.6387], ["Si", 0.1657, 0.8379, 0.6393], ["Si", 0.0026, 0.0068, 0.6387], ["Si", 0.1614, 0.3356, 0.6379], ["Si", 0.3322, 0.6754, 0.6379], ["Si", 0.3301, 0.1739, 0.6402], ["Si", 0.5014, 0.5069, 0.6381], ["Si", 0.663, 0.838, 0.6374], ["Si", 0.4997, 0.007, 0.6365], ["Si", 0.6643, 0.3364, 0.638], ["Si", 0.8326, 0.6747, 0.6375], ["Si", 0.8318, 0.1744, 0.6379], ["C", 0.1659, 0.6715, 0.6232], ["C", 0.3326, 0.0076, 0.6243], ["C", 0.1661, 0.1715, 0.6232], ["C", 0.3319, 0.5048, 0.625], ["C", 0.4992, 0.8395, 0.6225], ["C", 0.4979, 0.3376, 0.6241], ["C", 0.6653, 0.6725, 0.6227], ["C", 0.8332, 0.0052, 0.6248], ["C", 0.6661, 0.1722, 0.6225], ["C", 0.8306, 0.5049, 0.6241], ["C", 0.9994, 0.8391, 0.6234], ["C", 0.9981, 0.3374, 0.6229], ["Si", 0.1665, 0.6675, 0.5796], ["Si", 0.3329, 0.0016, 0.5799], ["Si", 0.1667, 0.1671, 0.5794], ["Si", 0.3328, 0.5008, 0.5798], ["Si", 0.4997, 0.8343, 0.5789], ["Si", 0.4993, 0.3336, 0.5797], ["Si", 0.6665, 0.6675, 0.579], ["Si", 0.8336, 0.0009, 0.5798], ["Si", 0.6667, 0.1678, 0.5789], ["Si", 0.8328, 0.5009, 0.5797], ["Si", 0.0001, 0.8344, 0.5795], ["Si", 0.9997, 0.3339, 0.5793], ["C", 0.1667, 0.5, 0.5646], ["C", 0.3333, 0.8333, 0.5646], ["C", 0.1667, 1.0, 0.5646], ["C", 0.3333, 0.3333, 0.5646], ["C", 0.5, 0.6667, 0.5646], ["C", 0.5, 0.1667, 0.5646], ["C", 0.6667, 0.5, 0.5646], ["C", 0.8333, 0.8333, 0.5646], ["C", 0.6667, 1.0, 0.5646], ["C", 0.8333, 0.3333, 0.5646], ["C", 0.0, 0.6667, 0.5646], ["C", 0.0, 0.1667, 0.5646], ["Si", 0.1667, 0.5, 0.5205], ["Si", 0.3333, 0.8333, 0.5205], ["Si", 0.1667, 1.0, 0.5205], ["Si", 0.3333, 0.3333, 0.5205], ["Si", 0.5, 0.6667, 0.5205], ["Si", 0.5, 0.1667, 0.5205], ["Si", 0.6667, 0.5, 0.5205], ["Si", 0.8333, 0.8333, 0.5205], ["Si", 0.6667, 1.0, 0.5205], ["Si", 0.8333, 0.3333, 0.5205], ["Si", 0.0, 0.6667, 0.5205], ["Si", 0.0, 0.1667, 0.5205], ["C", 0.1667, 0.6667, 0.5059], ["C", 0.3333, 0.0, 0.5059], ["C", 0.1667, 0.1667, 0.5059], ["C", 0.3333, 0.5, 0.5059], ["C", 0.5, 0.8333, 0.5059], ["C", 0.5, 0.3333, 0.5059], ["C", 0.6667, 0.6667, 0.5059], ["C", 0.8333, 0.0, 0.5059], ["C", 0.6667, 0.1667, 0.5059], ["C", 0.8333, 0.5, 0.5059], ["C", 0.0, 0.8333, 0.5059], ["C", 0.0, 0.3333, 0.5059], ["Si", 0.1667, 0.6667, 0.4619], ["Si", 0.3333, 0.0, 0.4619], ["Si", 0.1667, 0.1667, 0.4619], ["Si", 0.3333, 0.5, 0.4619], ["Si", 0.5, 0.8333, 0.4619], ["Si", 0.5, 0.3333, 0.4619], ["Si", 0.6667, 0.6667, 0.4619], ["Si", 0.8333, 0.0, 0.4619], ["Si", 0.6667, 0.1667, 0.4619], ["Si", 0.8333, 0.5, 0.4619], ["Si", 0.0, 0.8333, 0.4619], ["Si", 0.0, 0.3333, 0.4619], ["C", 1.0, 0.5, 0.4474], ["C", 0.1667, 0.8333, 0.4474], ["C", 0.0, 0.0, 0.4474], ["C", 0.1667, 0.3333, 0.4474], ["C", 0.3333, 0.6667, 0.4474], ["C", 0.3333, 0.1667, 0.4474], ["C", 0.5, 0.5, 0.4474], ["C", 0.6667, 0.8333, 0.4474], ["C", 0.5, 1.0, 0.4474], ["C", 0.6667, 0.3333, 0.4474], ["C", 0.8333, 0.6667, 0.4474], ["C", 0.8333, 0.1667, 0.4474], ["Si", 1.0, 0.5, 0.4034], ["Si", 0.1667, 0.8333, 0.4034], ["Si", 0.0, 0.0, 0.4034], ["Si", 0.1667, 0.3333, 0.4034], ["Si", 0.3333, 0.6667, 0.4034], ["Si", 0.3333, 0.1667, 0.4034], ["Si", 0.5, 0.5, 0.4034], ["Si", 0.6667, 0.8333, 0.4034], ["Si", 0.5, 1.0, 0.4034], ["Si", 0.6667, 0.3333, 0.4034], ["Si", 0.8333, 0.6667, 0.4034], ["Si", 0.8333, 0.1667, 0.4034], ["C", 0.1667, 0.6667, 0.3887], ["C", 0.3333, 0.0, 0.3887], ["C", 0.1667, 0.1667, 0.3887], ["C", 0.3333, 0.5, 0.3887], ["C", 0.5, 0.8333, 0.3887], ["C", 0.5, 0.3333, 0.3887], ["C", 0.6667, 0.6667, 0.3887], ["C", 0.8333, 0.0, 0.3887], ["C", 0.6667, 0.1667, 0.3887], ["C", 0.8333, 0.5, 0.3887], ["C", 0.0, 0.8333, 0.3887], ["C", 0.0, 0.3333, 0.3887], ["H", 0.1667, 0.6667, 0.3638], ["H", 0.3333, 0.0, 0.3638], ["H", 0.1667, 0.1667, 0.3638], ["H", 0.3333, 0.5, 0.3638], ["H", 0.5, 0.8333, 0.3638], ["H", 0.5, 0.3333, 0.3638], ["H", 0.6667, 0.6667, 0.3638], ["H", 0.8333, 0.0, 0.3638], ["H", 0.6667, 0.1667, 0.3638], ["H", 0.8333, 0.5, 0.3638], ["H", 0.0, 0.8333, 0.3638], ["H", 0.0, 0.3333, 0.3638], ["Si", 0.9999, 0.4996, 0.0002], ["Si", 0.1697, 0.8334, 0.9997], ["Si", 0.0007, 0.9986, 0.0002], ["Si", 0.1637, 0.3333, 0.9994], ["Si", 0.3293, 0.6607, 0.9982], ["Si", 0.3337, 0.1657, 0.0018], ["Si", 0.5012, 0.4992, 0.9993], ["Si", 0.6713, 0.8338, 0.9997], ["Si", 0.5012, 0.9958, 0.9983], ["Si", 0.6652, 0.3317, 0.0003], ["Si", 0.8319, 0.6651, 0.9998], ["Si", 0.8348, 0.167, 0.9983], ["C", 0.1669, 0.6664, 0.0144], ["C", 0.3357, 0.9988, 0.0146], ["C", 0.1653, 0.1664, 0.0141], ["C", 0.3334, 0.4976, 0.0135], ["C", 0.4999, 0.8286, 0.0131], ["C", 0.4997, 0.3332, 0.0149], ["C", 0.667, 0.6659, 0.0145], ["C", 0.8355, 0.0003, 0.0145], ["C", 0.6659, 0.1648, 0.0136], ["C", 0.8328, 0.4996, 0.0141], ["C", 0.0006, 0.8314, 0.014], ["C", 0.9991, 0.3332, 0.0148], ["Si", 0.1669, 0.6668, 0.0583], ["Si", 0.3342, 0.9996, 0.0585], ["Si", 0.1659, 0.1668, 0.0585], ["Si", 0.3334, 0.4998, 0.058], ["Si", 0.4999, 0.8323, 0.0578], ["Si", 0.5, 0.3334, 0.0587], ["Si", 0.6666, 0.6667, 0.0585], ["Si", 0.8338, 0.0003, 0.0584], ["Si", 0.6663, 0.1661, 0.0579], ["Si", 0.8333, 0.5, 0.0584], ["Si", 0.9999, 0.8327, 0.0584], ["Si", 0.9997, 0.3331, 0.0584], ["C", 0.1667, 0.5, 0.0731], ["C", 0.3333, 0.8333, 0.0731], ["C", 0.1667, 1.0, 0.0731], ["C", 0.3333, 0.3333, 0.0731], ["C", 0.5, 0.6667, 0.0731], ["C", 0.5, 0.1667, 0.0731], ["C", 0.6667, 0.5, 0.0731], ["C", 0.8333, 0.8333, 0.0731], ["C", 0.6667, 1.0, 0.0731], ["C", 0.8333, 0.3333, 0.0731], ["C", 0.0, 0.6667, 0.0731], ["C", 0.0, 0.1667, 0.0731], ["Si", 0.1667, 0.5, 0.1172], ["Si", 0.3333, 0.8333, 0.1172], ["Si", 0.1667, 1.0, 0.1172], ["Si", 0.3333, 0.3333, 0.1172], ["Si", 0.5, 0.6667, 0.1172], ["Si", 0.5, 0.1667, 0.1172], ["Si", 0.6667, 0.5, 0.1172], ["Si", 0.8333, 0.8333, 0.1172], ["Si", 0.6667, 1.0, 0.1172], ["Si", 0.8333, 0.3333, 0.1172], ["Si", 0.0, 0.6667, 0.1172], ["Si", 0.0, 0.1667, 0.1172], ["C", 0.1667, 0.6667, 0.1319], ["C", 0.3333, 0.0, 0.1319], ["C", 0.1667, 0.1667, 0.1319], ["C", 0.3333, 0.5, 0.1319], ["C", 0.5, 0.8333, 0.1319], ["C", 0.5, 0.3333, 0.1319], ["C", 0.6667, 0.6667, 0.1319], ["C", 0.8333, 0.0, 0.1319], ["C", 0.6667, 0.1667, 0.1319], ["C", 0.8333, 0.5, 0.1319], ["C", 0.0, 0.8333, 0.1319], ["C", 0.0, 0.3333, 0.1319], ["Si", 0.1667, 0.6667, 0.1758], ["Si", 0.3333, 0.0, 0.1758], ["Si", 0.1667, 0.1667, 0.1758], ["Si", 0.3333, 0.5, 0.1758], ["Si", 0.5, 0.8333, 0.1758], ["Si", 0.5, 0.3333, 0.1758], ["Si", 0.6667, 0.6667, 0.1758], ["Si", 0.8333, 0.0, 0.1758], ["Si", 0.6667, 0.1667, 0.1758], ["Si", 0.8333, 0.5, 0.1758], ["Si", 0.0, 0.8333, 0.1758], ["Si", 0.0, 0.3333, 0.1758], ["C", 1.0, 0.5, 0.1903], ["C", 0.1667, 0.8333, 0.1903], ["C", 0.0, 0.0, 0.1903], ["C", 0.1667, 0.3333, 0.1903], ["C", 0.3333, 0.6667, 0.1903], ["C", 0.3333, 0.1667, 0.1903], ["C", 0.5, 0.5, 0.1903], ["C", 0.6667, 0.8333, 0.1903], ["C", 0.5, 1.0, 0.1903], ["C", 0.6667, 0.3333, 0.1903], ["C", 0.8333, 0.6667, 0.1903], ["C", 0.8333, 0.1667, 0.1903], ["Si", 1.0, 0.5, 0.2344], ["Si", 0.1667, 0.8333, 0.2344], ["Si", 0.0, 0.0, 0.2344], ["Si", 0.1667, 0.3333, 0.2344], ["Si", 0.3333, 0.6667, 0.2344], ["Si", 0.3333, 0.1667, 0.2344], ["Si", 0.5, 0.5, 0.2344], ["Si", 0.6667, 0.8333, 0.2344], ["Si", 0.5, 1.0, 0.2344], ["Si", 0.6667, 0.3333, 0.2344], ["Si", 0.8333, 0.6667, 0.2344], ["Si", 0.8333, 0.1667, 0.2344], ["C", 0.1667, 0.6667, 0.2491], ["C", 0.3333, 0.0, 0.2491], ["C", 0.1667, 0.1667, 0.2491], ["C", 0.3333, 0.5, 0.2491], ["C", 0.5, 0.8333, 0.2491], ["C", 0.5, 0.3333, 0.2491], ["C", 0.6667, 0.6667, 0.2491], ["C", 0.8333, 0.0, 0.2491], ["C", 0.6667, 0.1667, 0.2491], ["C", 0.8333, 0.5, 0.2491], ["C", 0.0, 0.8333, 0.2491], ["C", 0.0, 0.3333, 0.2491], ["H", 0.1667, 0.6667, 0.274], ["H", 0.3333, 0.0, 0.274], ["H", 0.1667, 0.1667, 0.274], ["H", 0.3333, 0.5, 0.274], ["H", 0.5, 0.8333, 0.274], ["H", 0.5, 0.3333, 0.274], ["H", 0.6667, 0.6667, 0.274], ["H", 0.8333, 0.0, 0.274], ["H", 0.6667, 0.1667, 0.274], ["H", 0.8333, 0.5, 0.274], ["H", 0.0, 0.8333, 0.274], ["H", 0.0, 0.3333, 0.274], ["O", 0.5515, 0.2326, 0.7329], ["O", 0.257, 0.7572, 0.8541], ["Mg", 0.3381, 0.8173, 0.936], ["Ta", 0.1886, 0.7446, 0.7645], ["O", 0.1625, 0.8423, 0.676], ["Mg", 0.8716, 0.1261, 0.8801], ["O", 0.1523, 0.3425, 0.9611], ["O", 0.4976, 0.3172, 0.9067], ["O", 0.4757, 0.7388, 0.8396], ["O", 0.4775, 0.5562, 0.8686], ["O", 0.1904, 0.5754, 0.7412], ["Ta", 0.698, 0.2028, 0.707], ["O", 0.9358, 0.8289, 0.7871], ["O", 0.816, 0.183, 0.6759], ["O", 0.0263, 0.6991, 0.7357], ["O", 0.0056, 0.4988, 0.962], ["O", 0.0214, 0.021, 0.6774], ["O", 0.5231, 0.5191, 0.6764], ["O", 0.5011, 0.9777, 0.9605], ["Ta", 0.3292, 0.5149, 0.7561], ["O", 0.4985, 0.586, 0.7813], ["O", 0.3424, 0.9926, 0.9103], ["O", 0.8011, 0.4778, 0.9094], ["O", 0.9942, 0.4994, 0.6752], ["O", 0.7103, 0.2226, 0.7919], ["Mg", 0.0271, 0.8496, 0.7034], ["O", 0.9225, 0.5529, 0.8533], ["Mg", 0.3425, 0.3431, 0.8856], ["Ta", 0.9076, 0.6978, 0.8206], ["Ta", 0.1386, 0.2958, 0.8258], ["O", 0.9648, 0.3445, 0.9024], ["O", 0.0442, 0.1557, 0.8574], ["O", 0.8262, 0.6954, 0.676], ["Mg", 0.0104, 0.5147, 0.7175], ["O", 0.8282, 0.8206, 0.7289], ["O", 0.7399, 0.9517, 0.8466], ["O", 0.8387, 0.2369, 0.8463], ["Ta", 0.1159, 0.4586, 0.9325], ["Ta", 0.6569, 0.3374, 0.7705], ["O", 0.519, 0.499, 0.9611], ["O", 0.6369, 0.0187, 0.7254], ["O", 0.5174, 0.0265, 0.8458], ["Ta", 0.319, 0.621, 0.8739], ["O", 0.0194, 0.8589, 0.9106], ["Mg", 0.1167, 0.0266, 0.8678], ["Mg", 0.6764, 0.0341, 0.9356], ["O", 0.318, 0.3651, 0.7283], ["O", 0.6466, 0.8263, 0.676], ["Ta", 0.2014, 0.0196, 0.934], ["O", 0.7725, 0.5289, 0.7881], ["Mg", 0.5208, 0.4961, 0.8211], ["Ta", 0.6384, 0.4626, 0.932], ["O", 0.291, 0.9256, 0.7938], ["O", 0.1193, 0.0209, 0.735], ["Ta", 0.84, 0.8296, 0.9328], ["Ta", 0.9904, 0.034, 0.7688], ["Mg", 0.5935, 0.7991, 0.7719], ["O", 0.7016, 0.8457, 0.9613], ["Ta", 0.1486, 0.186, 0.7069], ["O", 0.3236, 0.3288, 0.8355], ["Mg", 0.326, 0.1331, 0.8098], ["O", 0.6563, 0.5315, 0.7295], ["O", 0.3311, 0.7069, 0.7864], ["O", 0.8342, 0.1624, 0.9613], ["O", 0.5691, 0.9439, 0.795], ["O", 0.3383, 0.8644, 0.7321], ["O", 0.1843, 0.8492, 0.9613], ["O", 0.1781, 0.4707, 0.8462], ["O", 0.8198, 0.6669, 0.9607], ["O", 0.3237, 0.1953, 0.6788], ["O", 0.7002, 0.6688, 0.9073], ["Mg", 0.497, 0.3494, 0.7039], ["O", 0.6605, 0.3464, 0.9622], ["O", 0.6485, 0.3171, 0.6765], ["O", 0.6682, 0.1523, 0.8989], ["O", 0.0107, 0.1765, 0.7359], ["O", 0.9571, 0.1856, 0.7977], ["O", 0.8253, 0.3507, 0.7339], ["O", 0.3051, 0.645, 0.9604], ["O", 0.4973, 0.3045, 0.7931], ["O", 0.511, 0.0108, 0.6752], ["O", 0.1971, 0.149, 0.9062], ["O", 0.0326, 0.8364, 0.8486], ["O", 0.4942, 0.7804, 0.8973], ["Ta", 0.637, 0.765, 0.8703], ["Ta", 0.6736, 0.6869, 0.704], ["O", 0.1412, 0.1149, 0.7979], ["O", 0.0533, 0.6669, 0.7972], ["O", 0.5121, 0.7143, 0.7285], ["O", 0.7911, 0.9404, 0.9042], ["Ta", 0.3926, 0.8567, 0.8204], ["Mg", 0.0793, 0.724, 0.8803], ["Mg", 0.8436, 0.6708, 0.754], ["O", 0.1853, 0.6464, 0.9068], ["O", 0.266, 0.4633, 0.9047], ["O", 0.2067, 0.3942, 0.7849], ["O", 0.3489, 0.7048, 0.6758], ["Ta", 0.4658, 0.8538, 0.7053], ["O", 0.3247, 0.1037, 0.8556], ["O", 0.7242, 0.6776, 0.8382], ["O", 0.3213, 0.1573, 0.9637], ["Ta", 0.8214, 0.3743, 0.8748], ["Ta", 0.4938, 0.1371, 0.8782], ["Ta", 0.7577, 0.0845, 0.8121], ["O", 0.0072, 0.9824, 0.9609], ["O", 0.6336, 0.3171, 0.858], ["O", 0.7887, 0.955, 0.7804], ["O", 0.1465, 0.3157, 0.676]]}, "structure_after_r2scan": {"lattice_angstrom": [[9.228, 5.328, 0.0], [-9.228, 5.328, 0.0], [0.0, 0.0, 42.971]], "sites_fractional": [["Si", 0.9996, 0.5033, 0.6386], ["Si", 0.1664, 0.8356, 0.6392], ["Si", 0.003, 0.0043, 0.6384], ["Si", 0.1615, 0.3333, 0.6379], ["Si", 0.3321, 0.6724, 0.6377], ["Si", 0.3307, 0.1713, 0.6397], ["Si", 0.5022, 0.5044, 0.6378], ["Si", 0.6634, 0.8353, 0.6374], ["Si", 0.4998, 0.0041, 0.6366], ["Si", 0.6645, 0.3335, 0.6378], ["Si", 0.8333, 0.6723, 0.6371], ["Si", 0.8324, 0.1722, 0.6375], ["C", 0.1662, 0.6694, 0.6232], ["C", 0.3332, 0.0053, 0.6243], ["C", 0.1664, 0.1696, 0.6231], ["C", 0.3323, 0.5024, 0.6251], ["C", 0.4995, 0.837, 0.6226], ["C", 0.4985, 0.3356, 0.624], ["C", 0.6659, 0.6705, 0.6227], ["C", 0.8334, 0.003, 0.625], ["C", 0.6661, 0.1694, 0.6224], ["C", 0.8309, 0.5027, 0.6241], ["C", 0.0001, 0.8371, 0.6233], ["C", 0.9988, 0.3358, 0.623], ["Si", 0.1665, 0.6671, 0.5795], ["Si", 0.3331, 0.0011, 0.5798], ["Si", 0.1667, 0.1668, 0.5793], ["Si", 0.3328, 0.5002, 0.5798], ["Si", 0.4997, 0.8339, 0.5789], ["Si", 0.4994, 0.3332, 0.5796], ["Si", 0.6665, 0.6672, 0.579], ["Si", 0.8336, 0.0004, 0.5797], ["Si", 0.6666, 0.1672, 0.5789], ["Si", 0.8328, 0.5004, 0.5796], ["Si", 0.0002, 0.834, 0.5794], ["Si", 0.9998, 0.3337, 0.5793], ["C", 0.1667, 0.5, 0.5646], ["C", 0.3333, 0.8333, 0.5646], ["C", 0.1667, 1.0, 0.5646], ["C", 0.3333, 0.3333, 0.5646], ["C", 0.5, 0.6667, 0.5646], ["C", 0.5, 0.1667, 0.5646], ["C", 0.6667, 0.5, 0.5646], ["C", 0.8333, 0.8333, 0.5646], ["C", 0.6667, 1.0, 0.5646], ["C", 0.8333, 0.3333, 0.5646], ["C", 0.0, 0.6667, 0.5646], ["C", 0.0, 0.1667, 0.5646], ["Si", 0.1667, 0.5, 0.5205], ["Si", 0.3333, 0.8333, 0.5205], ["Si", 0.1667, 1.0, 0.5205], ["Si", 0.3333, 0.3333, 0.5205], ["Si", 0.5, 0.6667, 0.5205], ["Si", 0.5, 0.1667, 0.5205], ["Si", 0.6667, 0.5, 0.5205], ["Si", 0.8333, 0.8333, 0.5205], ["Si", 0.6667, 1.0, 0.5205], ["Si", 0.8333, 0.3333, 0.5205], ["Si", 0.0, 0.6667, 0.5205], ["Si", 0.0, 0.1667, 0.5205], ["C", 0.1667, 0.6667, 0.5059], ["C", 0.3333, 0.0, 0.5059], ["C", 0.1667, 0.1667, 0.5059], ["C", 0.3333, 0.5, 0.5059], ["C", 0.5, 0.8333, 0.5059], ["C", 0.5, 0.3333, 0.5059], ["C", 0.6667, 0.6667, 0.5059], ["C", 0.8333, 0.0, 0.5059], ["C", 0.6667, 0.1667, 0.5059], ["C", 0.8333, 0.5, 0.5059], ["C", 0.0, 0.8333, 0.5059], ["C", 0.0, 0.3333, 0.5059], ["Si", 0.1667, 0.6667, 0.4619], ["Si", 0.3333, 0.0, 0.4619], ["Si", 0.1667, 0.1667, 0.4619], ["Si", 0.3333, 0.5, 0.4619], ["Si", 0.5, 0.8333, 0.4619], ["Si", 0.5, 0.3333, 0.4619], ["Si", 0.6667, 0.6667, 0.4619], ["Si", 0.8333, 0.0, 0.4619], ["Si", 0.6667, 0.1667, 0.4619], ["Si", 0.8333, 0.5, 0.4619], ["Si", 0.0, 0.8333, 0.4619], ["Si", 0.0, 0.3333, 0.4619], ["C", 1.0, 0.5, 0.4474], ["C", 0.1667, 0.8333, 0.4474], ["C", 0.0, 0.0, 0.4474], ["C", 0.1667, 0.3333, 0.4474], ["C", 0.3333, 0.6667, 0.4474], ["C", 0.3333, 0.1667, 0.4474], ["C", 0.5, 0.5, 0.4474], ["C", 0.6667, 0.8333, 0.4474], ["C", 0.5, 1.0, 0.4474], ["C", 0.6667, 0.3333, 0.4474], ["C", 0.8333, 0.6667, 0.4474], ["C", 0.8333, 0.1667, 0.4474], ["Si", 1.0, 0.5, 0.4034], ["Si", 0.1667, 0.8333, 0.4034], ["Si", 0.0, 0.0, 0.4034], ["Si", 0.1667, 0.3333, 0.4034], ["Si", 0.3333, 0.6667, 0.4034], ["Si", 0.3333, 0.1667, 0.4034], ["Si", 0.5, 0.5, 0.4034], ["Si", 0.6667, 0.8333, 0.4034], ["Si", 0.5, 1.0, 0.4034], ["Si", 0.6667, 0.3333, 0.4034], ["Si", 0.8333, 0.6667, 0.4034], ["Si", 0.8333, 0.1667, 0.4034], ["C", 0.1667, 0.6667, 0.3887], ["C", 0.3333, 0.0, 0.3887], ["C", 0.1667, 0.1667, 0.3887], ["C", 0.3333, 0.5, 0.3887], ["C", 0.5, 0.8333, 0.3887], ["C", 0.5, 0.3333, 0.3887], ["C", 0.6667, 0.6667, 0.3887], ["C", 0.8333, 0.0, 0.3887], ["C", 0.6667, 0.1667, 0.3887], ["C", 0.8333, 0.5, 0.3887], ["C", 0.0, 0.8333, 0.3887], ["C", 0.0, 0.3333, 0.3887], ["H", 0.1667, 0.6667, 0.3638], ["H", 0.3333, 0.0, 0.3638], ["H", 0.1667, 0.1667, 0.3638], ["H", 0.3333, 0.5, 0.3638], ["H", 0.5, 0.8333, 0.3638], ["H", 0.5, 0.3333, 0.3638], ["H", 0.6667, 0.6667, 0.3638], ["H", 0.8333, 0.0, 0.3638], ["H", 0.6667, 0.1667, 0.3638], ["H", 0.8333, 0.5, 0.3638], ["H", 0.0, 0.8333, 0.3638], ["H", 0.0, 0.3333, 0.3638], ["Si", 0.0002, 0.497, 0.0004], ["Si", 0.1701, 0.8311, 0.9999], ["Si", 0.0012, 0.9961, 0.0002], ["Si", 0.1641, 0.3308, 0.9998], ["Si", 0.3295, 0.6578, 0.9985], ["Si", 0.3338, 0.1631, 0.0017], ["Si", 0.5015, 0.4964, 0.9992], ["Si", 0.6722, 0.8316, 0.9996], ["Si", 0.5015, 0.9933, 0.9985], ["Si", 0.6655, 0.3289, 0.0007], ["Si", 0.8322, 0.6621, 0.0003], ["Si", 0.8351, 0.1647, 0.9984], ["C", 0.1671, 0.6643, 0.0145], ["C", 0.3362, 0.9971, 0.0147], ["C", 0.1657, 0.1642, 0.0141], ["C", 0.3341, 0.4953, 0.0136], ["C", 0.5005, 0.8263, 0.0131], ["C", 0.4998, 0.3306, 0.0148], ["C", 0.667, 0.6636, 0.0143], ["C", 0.8362, 0.9984, 0.0144], ["C", 0.6664, 0.1626, 0.0137], ["C", 0.8332, 0.4971, 0.0142], ["C", 0.0008, 0.8292, 0.014], ["C", 0.9995, 0.331, 0.0148], ["Si", 0.1669, 0.6664, 0.0584], ["Si", 0.3344, 0.9993, 0.0585], ["Si", 0.1658, 0.1663, 0.0585], ["Si", 0.3336, 0.4994, 0.0581], ["Si", 0.5, 0.8317, 0.0578], ["Si", 0.4998, 0.3329, 0.0587], ["Si", 0.6664, 0.6662, 0.0584], ["Si", 0.834, 0.9999, 0.0583], ["Si", 0.6663, 0.1657, 0.058], ["Si", 0.8335, 0.4996, 0.0585], ["Si", 0.9999, 0.8323, 0.0584], ["Si", 0.9996, 0.3327, 0.0584], ["C", 0.1667, 0.5, 0.0731], ["C", 0.3333, 0.8333, 0.0731], ["C", 0.1667, 1.0, 0.0731], ["C", 0.3333, 0.3333, 0.0731], ["C", 0.5, 0.6667, 0.0731], ["C", 0.5, 0.1667, 0.0731], ["C", 0.6667, 0.5, 0.0731], ["C", 0.8333, 0.8333, 0.0731], ["C", 0.6667, 1.0, 0.0731], ["C", 0.8333, 0.3333, 0.0731], ["C", 0.0, 0.6667, 0.0731], ["C", 0.0, 0.1667, 0.0731], ["Si", 0.1667, 0.5, 0.1172], ["Si", 0.3333, 0.8333, 0.1172], ["Si", 0.1667, 1.0, 0.1172], ["Si", 0.3333, 0.3333, 0.1172], ["Si", 0.5, 0.6667, 0.1172], ["Si", 0.5, 0.1667, 0.1172], ["Si", 0.6667, 0.5, 0.1172], ["Si", 0.8333, 0.8333, 0.1172], ["Si", 0.6667, 1.0, 0.1172], ["Si", 0.8333, 0.3333, 0.1172], ["Si", 0.0, 0.6667, 0.1172], ["Si", 0.0, 0.1667, 0.1172], ["C", 0.1667, 0.6667, 0.1319], ["C", 0.3333, 0.0, 0.1319], ["C", 0.1667, 0.1667, 0.1319], ["C", 0.3333, 0.5, 0.1319], ["C", 0.5, 0.8333, 0.1319], ["C", 0.5, 0.3333, 0.1319], ["C", 0.6667, 0.6667, 0.1319], ["C", 0.8333, 0.0, 0.1319], ["C", 0.6667, 0.1667, 0.1319], ["C", 0.8333, 0.5, 0.1319], ["C", 0.0, 0.8333, 0.1319], ["C", 0.0, 0.3333, 0.1319], ["Si", 0.1667, 0.6667, 0.1758], ["Si", 0.3333, 0.0, 0.1758], ["Si", 0.1667, 0.1667, 0.1758], ["Si", 0.3333, 0.5, 0.1758], ["Si", 0.5, 0.8333, 0.1758], ["Si", 0.5, 0.3333, 0.1758], ["Si", 0.6667, 0.6667, 0.1758], ["Si", 0.8333, 0.0, 0.1758], ["Si", 0.6667, 0.1667, 0.1758], ["Si", 0.8333, 0.5, 0.1758], ["Si", 0.0, 0.8333, 0.1758], ["Si", 0.0, 0.3333, 0.1758], ["C", 1.0, 0.5, 0.1903], ["C", 0.1667, 0.8333, 0.1903], ["C", 0.0, 0.0, 0.1903], ["C", 0.1667, 0.3333, 0.1903], ["C", 0.3333, 0.6667, 0.1903], ["C", 0.3333, 0.1667, 0.1903], ["C", 0.5, 0.5, 0.1903], ["C", 0.6667, 0.8333, 0.1903], ["C", 0.5, 1.0, 0.1903], ["C", 0.6667, 0.3333, 0.1903], ["C", 0.8333, 0.6667, 0.1903], ["C", 0.8333, 0.1667, 0.1903], ["Si", 1.0, 0.5, 0.2344], ["Si", 0.1667, 0.8333, 0.2344], ["Si", 0.0, 0.0, 0.2344], ["Si", 0.1667, 0.3333, 0.2344], ["Si", 0.3333, 0.6667, 0.2344], ["Si", 0.3333, 0.1667, 0.2344], ["Si", 0.5, 0.5, 0.2344], ["Si", 0.6667, 0.8333, 0.2344], ["Si", 0.5, 1.0, 0.2344], ["Si", 0.6667, 0.3333, 0.2344], ["Si", 0.8333, 0.6667, 0.2344], ["Si", 0.8333, 0.1667, 0.2344], ["C", 0.1667, 0.6667, 0.2491], ["C", 0.3333, 0.0, 0.2491], ["C", 0.1667, 0.1667, 0.2491], ["C", 0.3333, 0.5, 0.2491], ["C", 0.5, 0.8333, 0.2491], ["C", 0.5, 0.3333, 0.2491], ["C", 0.6667, 0.6667, 0.2491], ["C", 0.8333, 0.0, 0.2491], ["C", 0.6667, 0.1667, 0.2491], ["C", 0.8333, 0.5, 0.2491], ["C", 0.0, 0.8333, 0.2491], ["C", 0.0, 0.3333, 0.2491], ["H", 0.1667, 0.6667, 0.274], ["H", 0.3333, 0.0, 0.274], ["H", 0.1667, 0.1667, 0.274], ["H", 0.3333, 0.5, 0.274], ["H", 0.5, 0.8333, 0.274], ["H", 0.5, 0.3333, 0.274], ["H", 0.6667, 0.6667, 0.274], ["H", 0.8333, 0.0, 0.274], ["H", 0.6667, 0.1667, 0.274], ["H", 0.8333, 0.5, 0.274], ["H", 0.0, 0.8333, 0.274], ["H", 0.0, 0.3333, 0.274], ["O", 0.5509, 0.2242, 0.7328], ["O", 0.2653, 0.7501, 0.8545], ["Mg", 0.3373, 0.8121, 0.9367], ["Ta", 0.1905, 0.731, 0.7643], ["O", 0.1651, 0.8398, 0.6759], ["Mg", 0.8674, 0.1129, 0.8796], ["O", 0.1528, 0.3374, 0.9615], ["O", 0.5, 0.3092, 0.907], ["O", 0.4803, 0.7262, 0.8395], ["O", 0.4784, 0.5455, 0.8694], ["O", 0.1888, 0.5604, 0.7419], ["Ta", 0.6971, 0.1949, 0.7063], ["O", 0.9386, 0.8184, 0.787], ["O", 0.8184, 0.1802, 0.6757], ["O", 0.0298, 0.6888, 0.7357], ["O", 0.0059, 0.495, 0.9621], ["O", 0.0228, 0.0168, 0.6773], ["O", 0.5258, 0.5148, 0.6762], ["O", 0.5017, 0.973, 0.9607], ["Ta", 0.3332, 0.5058, 0.7567], ["O", 0.5038, 0.5757, 0.7814], ["O", 0.3426, 0.9832, 0.9102], ["O", 0.7992, 0.4659, 0.9093], ["O", 0.9943, 0.4974, 0.6751], ["O", 0.7107, 0.2096, 0.791], ["Mg", 0.0285, 0.8432, 0.7032], ["O", 0.9282, 0.5451, 0.8535], ["Mg", 0.3456, 0.3367, 0.8867], ["Ta", 0.9113, 0.6886, 0.8202], ["Ta", 0.1412, 0.2876, 0.8266], ["O", 0.9677, 0.3402, 0.9026], ["O", 0.0441, 0.1463, 0.8578], ["O", 0.8288, 0.6929, 0.6757], ["Mg", 0.0123, 0.5031, 0.7172], ["O", 0.8309, 0.812, 0.7291], ["O", 0.7428, 0.9409, 0.8463], ["O", 0.8403, 0.2279, 0.8461], ["Ta", 0.1177, 0.4546, 0.9332], ["Ta", 0.6583, 0.327, 0.7701], ["O", 0.5188, 0.4933, 0.9609], ["O", 0.6395, 0.0121, 0.7249], ["O", 0.5249, 0.0168, 0.8447], ["Ta", 0.3239, 0.6124, 0.8746], ["O", 0.0211, 0.8509, 0.9111], ["Mg", 0.1232, 0.021, 0.8663], ["Mg", 0.6776, 0.0239, 0.9365], ["O", 0.3225, 0.3576, 0.7283], ["O", 0.6462, 0.8209, 0.6762], ["Ta", 0.2026, 0.0135, 0.9339], ["O", 0.7765, 0.5182, 0.7877], ["Mg", 0.521, 0.4828, 0.8216], ["Ta", 0.6384, 0.4548, 0.9322], ["O", 0.296, 0.9129, 0.7936], ["O", 0.1219, 0.0137, 0.7346], ["Ta", 0.8429, 0.8219, 0.9332], ["Ta", 0.9968, 0.0289, 0.7685], ["Mg", 0.6031, 0.7881, 0.7716], ["O", 0.7035, 0.8428, 0.9611], ["Ta", 0.1519, 0.1812, 0.706], ["O", 0.3244, 0.3166, 0.8369], ["Mg", 0.3293, 0.1182, 0.8088], ["O", 0.6587, 0.5246, 0.729], ["O", 0.3334, 0.6919, 0.7864], ["O", 0.8348, 0.159, 0.9614], ["O", 0.5737, 0.929, 0.7948], ["O", 0.3405, 0.8525, 0.7323], ["O", 0.1852, 0.8445, 0.9615], ["O", 0.1818, 0.4632, 0.8464], ["O", 0.8211, 0.661, 0.961], ["O", 0.3245, 0.191, 0.6786], ["O", 0.7019, 0.6589, 0.9078], ["Mg", 0.4997, 0.3439, 0.7036], ["O", 0.6609, 0.3405, 0.9625], ["O", 0.6473, 0.3112, 0.6763], ["O", 0.6681, 0.133, 0.8986], ["O", 0.0188, 0.1739, 0.7365], ["O", 0.9617, 0.1781, 0.7982], ["O", 0.8251, 0.3416, 0.7335], ["O", 0.305, 0.6396, 0.9606], ["O", 0.5001, 0.2948, 0.7935], ["O", 0.512, 0.0064, 0.6755], ["O", 0.2014, 0.1408, 0.9051], ["O", 0.035, 0.8279, 0.8482], ["O", 0.499, 0.772, 0.8973], ["Ta", 0.6411, 0.7555, 0.8704], ["Ta", 0.6761, 0.6805, 0.7037], ["O", 0.1439, 0.1029, 0.7984], ["O", 0.057, 0.6555, 0.7975], ["O", 0.5153, 0.7068, 0.7286], ["O", 0.7939, 0.9278, 0.9034], ["Ta", 0.398, 0.8439, 0.8199], ["Mg", 0.0868, 0.719, 0.8796], ["Mg", 0.8463, 0.6606, 0.7537], ["O", 0.1888, 0.6405, 0.907], ["O", 0.2671, 0.4553, 0.9053], ["O", 0.2143, 0.3822, 0.7854], ["O", 0.3488, 0.6985, 0.6758], ["Ta", 0.469, 0.8461, 0.705], ["O", 0.3296, 0.088, 0.8546], ["O", 0.7257, 0.664, 0.8384], ["O", 0.3204, 0.1523, 0.9635], ["Ta", 0.827, 0.3684, 0.8749], ["Ta", 0.4976, 0.1234, 0.8777], ["Ta", 0.7607, 0.0755, 0.8119], ["O", 0.0082, 0.9783, 0.9607], ["O", 0.6359, 0.3052, 0.8586], ["O", 0.7954, 0.9488, 0.78], ["O", 0.1459, 0.3115, 0.6762]]}, "definitions": "The barrier for holes is the channel's valence edge less the insulator's, and that for electrons is the insulator's conduction edge less the channel's. By our own rule, the glass's valence edge passes over one filled level for every 20 anions, which in oxides usually puts it 0.2 to 0.7 eV under the highest, and with nitrogen can put it further. Its conduction edge passes over up to as many empty levels that are spread over fewer than ten atoms.", "run_times": ["r²SCAN and HSE06 on the channel's crystal (8 atoms): 8 s on 16 vCPUs (Intel Xeon).", "melt, quench and vibrations of the glass with PET-MAD, 6 runs (107 atoms): 2,184 to 2,443 s each on 4 vCPUs (AMD EPYC).", "r²SCAN relaxation of the glass in the DFT code, 6 runs (107 atoms): 145 to 549 s each on 16 vCPUs (AMD EPYC, Intel Xeon).", "levels of the glass in the DFT code, once with HSE06 and twice with dielectric-dependent PBE0, 6 runs (107 atoms): 219 to 254 s each on 16 vCPUs (AMD EPYC).", "melt and quench of the insulator on the channel with PET-MAD, 10 runs (276 atoms): 1,076 to 2,020 s each on 16 vCPUs (AMD EPYC).", "r²SCAN relaxation of the stack in the DFT code, 10 runs (372 atoms): 236 to 366 s each on 16 vCPUs (AMD EPYC, Intel Xeon)."]}